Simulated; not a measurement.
{"formula": "CuGaO2", "space_group": "R-3m", "property": "Raman spectrum", "method": {"name": "harmonic modes at Γ, from force constants, Born charges and Raman tensors by perturbation theory in r²SCAN, with Placzek's formula for a powder's areas at 532 nm and 300 K, off resonance", "program": "The DFT code, with our own scripts for the modes, their symmetries and their areas", "known_error": "In our tests on 40 insulators, half of 110 measured Raman lines were met within 1.4%, and nine in ten within 7%; the line of largest area was the one that is measured strongest in 8 of 10 crystals (whose spectra we took from memory), and no efficiency was set against a measured one."}, "notes": ["Strongest means of largest area. Widths aren't calculated, and a narrow line may stand taller.", "The remaining notes are on the crystal's structure and ground state.", "r²SCAN puts Cu's and Ag's filled d levels too high, so such a compound's gap is typically 0.8 to 1.5 eV too narrow, and can close."], "caution": "Some of these results are doubtful; see the notes after them.", "structure": {"cell": {"a": 2.966, "c": 17.148}, "sites": [["Cu", "3a", 0, 0, 0], ["Ga", "3b", 0, 0, 0.5], ["O", "6c", 0, 0, 0.1079]], "relaxed_in": "r²SCAN", "starting_structure": "a calculated one from the Materials Project"}, "values": {"lines_allowed_by_symmetry": 2, "strongest_line_cm-1": 371, "strongest_line_percent_of_area": 95, "strongest_line_efficiency_1e-9_per_cm_per_sr": 19, "total_efficiency_1e-9_per_cm_per_sr": 20, "lines": [{"frequency_cm-1": 371, "symmetry": "Eg", "area_percent_of_strongest": 100, "kinetic_energy_and_motion": "O 100%"}, {"frequency_cm-1": 726, "symmetry": "A1g", "area_percent_of_strongest": 5, "kinetic_energy_and_motion": "O 100%; stretches Cu–O"}], "optical_modes_by_where_symmetry_allows_them": {"Raman": "A1g + Eg", "infrared": "2A2u + 2Eu"}, "mean_electronic_permittivity": 5.47}, "measured": ["The measured highest Raman-active phonon that isn't an LO mode is 729 cm⁻¹, by Raman scattering (quoted by Salke et al., Vibrational Spectroscopy, 2015).", "A measured frequency includes anharmonicity, which a harmonic one leaves out, and a mode that the measurement doesn't see can lie higher."], "ground_state": {"method": "r²SCAN", "program": "dft", "energy_above_hull_meV_per_atom": 0, "magnetic_order": "none"}, "notes_on_the_results": {"notes": ["With a least direct gap of only 2.19 eV in r²SCAN, the Raman strengths are rough, and in our test a gap of 1.2 eV gave ZnO the wrong strongest line. They grow fast as a gap narrows, so any error in the gap shows in them, and a laser of 2.33 eV that is near the real gap, or above it, gives other strengths, by resonance.", "A separate calculation of its harmonic spectrum, by frozen waves, found no imaginary mode at its own wavevectors."]}, "run_times": {"this_property": ["r²SCAN DFPT Γ-point phonons, permittivity and Born charges with their ground state (4 atoms, 432 k-points, 576-point k-mesh for the field's response in a reduced basis): 3.6 min on 4 vCPUs (Intel Xeon).", "r²SCAN DFPT Raman tensors and χ⁽²⁾ with their ground state (4 atoms, 8×8×8 k-mesh, 14×14×14 k-mesh for the field's response in a reduced basis): 6.3 min on 16 vCPUs (AMD EPYC).", "Together these used 1.9 vCPU-hours."]}}